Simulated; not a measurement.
{"formula": "C11H13ClN2O2", "space_group": "P2_1", "property": "point defect", "of": {"defect": "O vacancy", "site": ["O", "2a", 0.4101, 0.9544, 0.1467]}, "method": {"name": "r²SCAN+rVV10 supercell at one k-point, searched from several starting structures in PBEsol, corrected for its size, and set against HSE06's band edges", "program": "VASP 6.6.1, with our DFT code for the band edges and the permittivity, and pydefect 0.10.1 for the correction", "known_error": "Seven anion vacancies' levels were 0.6 eV from measured ones on average; formation energies were 0.5 eV off for Schottky and Frenkel pairs, nearly all in halides, and a like calculation of neutral oxygen vacancies was 0.8 eV off."}, "notes": ["The remaining notes are on the crystal's structure and ground state.", "In a crystal of molecules, the gap in r²SCAN+rVV10 was typically 35 to 45% narrower than by G₀W₀ in our tests."], "caution": "Some of these results are doubtful; see the notes after them.", "structure": {"cell": {"a": 7.394, "b": 5.247, "c": 14.329, "beta": 99.12}, "sites": [["C", "2a", 0.0016, 0, 0.3384], ["C", "2a", 0.0213, 0.7832, 0.3986], ["C", "2a", 0.1562, 0.1463, 0.3293], ["C", "2a", 0.188, 0.5172, 0.7023], ["C", "2a", 0.1899, 0.7095, 0.4492], ["C", "2a", 0.2738, 0.3148, 0.6666], ["C", "2a", 0.2721, 0.7167, 0.7703], ["C", "2a", 0.3089, 0.6305, 0.8737], ["C", "2a", 0.3237, 0.0728, 0.3791], ["C", "2a", 0.3408, 0.8577, 0.4383], ["C", "2a", 0.4406, 0.4081, 0.89], ["H", "2a", 0.0415, 0.7051, 0.8927], ["H", "2a", 0.079, 0.3917, 0.8775], ["H", "2a", 0.1545, 0.532, 0.9799], ["H", "2a", 0.1463, 0.312, 0.2837], ["H", "2a", 0.1787, 0.0233, 0.5677], ["H", "2a", 0.1825, 0.8834, 0.7663], ["H", "2a", 0.2031, 0.5415, 0.4938], ["H", "2a", 0.323, 0.8082, 0.1365], ["H", "2a", 0.3692, 0.7897, 0.917], ["H", "2a", 0.4035, 0.7816, 0.7535], ["H", "2a", 0.4163, 0.2605, 0.6793], ["H", "2a", 0.4451, 0.1823, 0.372], ["H", "2a", 0.4746, 0.8054, 0.4758], ["O", "2a", 0.4092, 0.2148, 0.9313], ["O", "2a", 0.4101, 0.9544, 0.1467], ["N", "2a", 0.1361, 0.5588, 0.9072], ["N", "2a", 0.1487, 0.1752, 0.6062], ["Cl", "2a", 0.111, 0.5607, 0.1247]], "relaxed_in": "r²SCAN+rVV10", "starting_structure": "a measured one from the Crystallography Open Database"}, "values": {"host_band_gap_eV": 4.17, "stable_charges": [0, -1], "transition_levels": [{"charges": "0/-1", "above_valence_band_eV": 3.89, "below_conduction_band_eV": 0.28}], "formation_energy_with_fermi_level_at_valence_band_top_eV": {"0": 0.46, "-1": 4.36}, "formation_energy_with_fermi_level_in_mid_gap_eV": 0.46, "growth_for_these_energies": {"chemical_potentials_from_elements_at_0_K_eV": {"O": -2.56}, "in_equilibrium_with": ["the phases into which the crystal would decompose, in its place", "elemental C", "solid CH₄ from the Materials Project", "solid H₂O from the Materials Project", "solid NH₃·H₂O"]}, "unpaired_electrons": {"0": 0, "-1": 1}, "capture_of_a_carrier": {"charge_before": -1, "captures": "hole", "zero_phonon_line_eV": 3.89, "relaxation_energy_eV": 0.68, "mean_phonon_energy_meV": 132, "huang_rhys_factor": null, "classical_barrier_to_nonradiative_capture_eV": 3.82, "emission_peak_if_radiative_eV": 3.22, "emission_width_at_300_K_eV": 0.71}}, "ground_state": {"method": "r²SCAN+rVV10", "program": "our DFT code", "energy_above_hull_meV_per_atom": 155, "magnetic_order": "none"}, "notes_on_the_results": {"notes": ["Charges from +2 to −2 were calculated, in a supercell of 116 atoms whose images lie 9.1 Å apart. There, at one mean-value k-point, away from Γ, VASP relaxed nine defect structures with PBEsol, and then, with r²SCAN+rVV10, the best at each charge that the defect held. A relaxation stops, often at its first step in the second functional, once it is predicted to gain under 4 meV more in the first or 8 meV in the second, and that gain is counted. One that runs out of steps may have up to 50 meV left. The size correction (after Kumagai and Oba) uses a static permittivity of 3.5 to 4.1 by axis. Of two sites it is on the one that is lowest at a charge of 0, by 1.93 eV in PBEsol. Its other charges were started only there, and on another site its levels may differ.", "Aligned by the mean electrostatic potential, HSE06's valence-band top lies 0.34 eV below r²SCAN+rVV10's, and its conduction-band bottom 0.36 eV above r²SCAN+rVV10's, whose gap is 3.47 eV with the supercell's settings. Unless it is said below, a deep level stays put while those edges move, so its depth changes by that edge's shift.", "At a charge of 0, one H atom nearby moves 1.1 Å, into the empty site, and then has 1 C at 1.11 Å. At a charge of −1, with one unpaired electron and 64% of the atoms' spin on one C and one O, its nearest H (at first 1.00 Å away) moves about 0.25 Å inwards, and one C and one H have formed a bond of 1.10 Å.", "By these energies the crystal can't form from Cl₂, H₂, N₂ and O₂ at 1000 K and 1 bar (−1.20 eV for Cl, −0.71 eV for H, −1.03 eV for N and −1.10 eV for O), so, of the growths that its competing phases allow, the one that needs the least of those gases is taken, whether or not it is the best. These energies put the crystal 155 meV per atom above its competing phases of other formulas, so it is taken as level with them, which narrows the chemical potentials' range or fixes them.", "At a charge of −1 the defect can capture a hole from the valence-band top, which frees 3.89 eV. The atoms then move, by 3.1 amu^½ Å in mass-weighted distance, and give 0.68 eV to phonons, so the emission peaks at 3.22 eV. Of that relaxation, 0.13 eV is the correction for the cell's size, mostly for the ions' polarisation beyond it. The motion and its forces are only those within the cell. By the forces that set off that motion, the phonons' mean energy is 132 meV, and so the Huang–Rhys factor is 5.1. That makes the band 0.70 eV wide at half its height in the cold, and 0.71 eV at 300 K. The two states' parabolas cross 3.8 eV up, which is the classical barrier to capture without light. Any error in HSE06's gap passes into these energies. Stiff modes rule the phonons' mean energy, and far softer ones the atoms' motion, so that Huang–Rhys factor can't be trusted. The hole is taken from its band's edge, though by this method it first traps itself in this crystal, by perhaps 0.27 eV, which would lower the zero-phonon line by as much. In our tests in GaN, this method's emission peaks were 0.15 to 0.9 eV too low.", "With the Fermi level at the valence-band top, the formation energy is 9.71 eV at a charge of −2. By these runs that charge is never stable, and in a larger cell the defect may not keep it.", "No growth is in equilibrium with so unstable a crystal. Its own atoms' chemical potentials are on average 0.16 eV higher than those that are used, and one element's may be many times that, which would shift the formation energies, but not the levels.", "The level (0/−1) lies inside r²SCAN's own conduction band, and would leave the gap if it moved with that edge to HSE06's. By this method, the last electron at a charge of −1 is bound hardly more deeply, if at all, than one that traps itself in the perfect crystal, which gains perhaps 0.17 eV with its self-interaction avoided. So it may belong or pass to the host, and that charge may not be stable. Only the nearest neighbours are listed, so longer bonds may be left out. HSE06 often makes so wide a gap too narrow, by a few tenths of an eV or, in the widest, by over 2 eV, so levels may lie further from one edge or both than is given, and one just inside the true gap may be missed. The edges' error also passes into the formation energies of charged states, and of those with a shallow or localised carrier."]}, "run_times": {"this_property": ["Our DFT code, r²SCAN single point, 2 runs (58 atoms): 9 s (18 k-points) and 27 s (80 k-points) on 16 vCPUs (Intel Xeon).", "Our DFT code, r²SCAN single point with band energies, 4 runs (58 atoms): from 13 s (18 k-points, bands at 12 k-points) to 22 s (18 k-points, bands at 55 k-points) on 16 vCPUs, summing to 71 s.", "Our DFT code, HSE06 single point with band energies (58 atoms, 12 k-points, bands at 3 k-points): 3.3 min on 16 vCPUs (Intel Xeon).", "Our DFT code, r²SCAN DFPT Γ-point phonons, permittivity and Born charges with their ground state (58 atoms, 18 k-points, further k-points of its own for the field's response): 6.6 min on 16 vCPUs (Intel Xeon).", "pydefect, finite-size charge corrections, 10 runs: 2 to 3 s each on 4 vCPUs (AMD EPYC), summing to 23 s.", "Its runs, timed or not, include those on the perfect crystal, and any on an element, but not those behind its hull of competing phases."]}}